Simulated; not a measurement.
{"formula": "Zr2IrZn6", "space_group": "P-3m1", "property": "relaxed structure and formation energy", "method": {"name": "r²SCAN", "program": "dft", "known_error": "On alloys and other crystals with few anions or none in our tests, it missed measured formation enthalpies by 0.05 eV per atom and volumes by 1.5% on average. Its competing phases and elements may have used any of our builds. Put on one zero, their energies agreed within 0.13 meV per atom in nine of ten, but about one magnetic run in fifty ended in another state."}, "notes": ["The values with spin–orbit coupling rest on a further run, with no atom moved. All the others leave it out.", "The hull is built from a list of measured and predicted phases of these elements, in the same method. Most of those were relaxed by a learned potential and then loosely by DFT, which in a few left the potential's cell as it was.", "In our tests the cohesive energies of 22 transition metals missed by 0.4 eV per atom on average, and a compound carries its elements' errors in proportion.", "The states at the Fermi level are averaged over about 0.1 eV.", "The formation energy is relative to ω-Zr (lower in r²SCAN than its usual form), fcc Ir and hcp Zn.", "Our list of phases has no other structure of this formula, so none was compared."], "structure": {"cell": {"a": 5.43, "c": 5.57}, "sites": [["Zr", "2d", "1/3", "2/3", 0.1409], ["Ir", "1a", 0, 0, 0], ["Zn", "6i", 0.1791, 0.8209, 0.6689]], "relaxed_in": "r²SCAN", "before_relaxation": {"source": "a calculated one from the Alexandria database", "space_group": "P-3m1", "cell": {"a": 5.486, "c": 5.632}, "sites": [["Zr", "2d", "1/3", "2/3", 0.1383], ["Ir", "1a", 0, 0, 0], ["Zn", "6i", 0.1791, 0.8209, 0.6701]]}}, "values": {"formation_energy_eV_per_atom": -0.346, "energy_above_hull_meV_per_atom": 93, "cohesive_energy_eV_per_atom": 3.38, "band_gap_eV": 0.0, "states_at_fermi_level_per_eV_per_atom": 0.39, "unenhanced_sommerfeld_coefficient_mJ_per_K2_per_mol_of_atoms": 0.93, "density_g_per_cm3": 8.96, "volume_Å3_per_atom": 15.8, "magnetic_order": "none", "formation_energy_with_spin_orbit_eV_per_atom": -0.348, "band_gap_with_spin_orbit_eV": 0.0, "states_at_fermi_level_with_spin_orbit_per_eV_per_atom": 0.38, "dimensions_of_bonding": 3, "is_polar": false, "nearest_neighbours_Å": {"Ir–Zn": 2.5, "Zr–Zn": 2.92}, "neighbours": {"Zr": "12 Zn (6 at 2.92, 3 at 3.00 and 3 at 3.28 Å), 3 Ir at 3.23 Å and 3 Zr at 3.51 Å", "Ir": "6 Zn at 2.50 Å and 6 Zr at 3.23 Å [icosahedron]", "Zn": "1 Ir at 2.50 Å, 6 Zn (2 at 2.51, 2 at 2.52 and 2 at 2.92 Å) and 4 Zr (2 at 2.92, 1 at 3.00 and 1 at 3.28 Å)"}, "lowest_mixture_of_other_formulas": [{"formula": "ZrZn4", "space_group": "Fm-3m", "share_of_atoms": 0.409, "formation_energy_eV_per_atom": -0.284, "structure_is_by_analogy": true}, {"formula": "ZrIrZn", "space_group": "Cmcm", "share_of_atoms": 0.333, "formation_energy_eV_per_atom": -0.81, "structure_is_from": "Alexandria"}, {"formula": "Zr5Zn39", "space_group": "C2/m", "share_of_atoms": 0.257, "formation_energy_eV_per_atom": -0.203, "structure_is_from": "the Materials Project"}], "energy_above_that_mixture_meV_per_atom": 93}, "notes_on_the_results": {"notes": ["DFT reaches this structure both by itself and after a learned potential has taken the relaxation's first steps. No distortion of lower symmetry was looked for, except any that an order of spins or orbitals brings, so the crystal may be unstable against one.", "No lower state came from starting with parallel or opposed spins."]}, "run_times": {"relaxation_and_ground_state": ["The learned potential PET-MAD, first guess at the structure, which DFT may not use (9 atoms): 10 s on 4 vCPUs (AMD EPYC).", "r²SCAN single point, 9 runs (9 atoms): from 12 s (336 k-points, light settings) to 32 s (336 k-points, spin-polarised, light settings) on 4 vCPUs (Intel Xeon), summing to 3.1 min.", "r²SCAN single point, 4 runs (18 atoms, spin-polarised, light settings): from 9 s (192 k-points) to 31 s (168 k-points) on 16 vCPUs, summing to 69 s.", "r²SCAN relaxation (9 atoms, 336 k-points, 7 steps): 7 s on 16 vCPUs (AMD EPYC).", "r²SCAN relaxation (9 atoms, 5×5×5 k-mesh, 5 steps): 13 s on 4 vCPUs (Intel Xeon).", "r²SCAN single point with band energies (9 atoms, 7×7×7 k-mesh, bands at 162 k-points): 10 s on 16 vCPUs (Intel Xeon).", "r²SCAN single point with density of states (9 atoms, 144 k-points, 1,152-point k-mesh for the density of states): 21 s on 4 vCPUs (Intel Xeon).", "r²SCAN+SOC single point with density of states (9 atoms, 144 k-points, 1,152-point k-mesh for the density of states): 20 s on 16 vCPUs (Intel Xeon).", "Together these used 44 vCPU-minutes."]}}